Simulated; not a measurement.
{"formula": "Cs2Zn(N3)4", "space_group": "Pca2_1", "property": "elastic stiffness", "method": {"name": "r²SCAN, from the stresses under strains of about 1% with the atoms relaxed, at 0 K", "program": "dft", "known_error": "In our tests of r²SCAN on semiconductors and insulators without moments, the bulk modulus was typically 6% from the measured one (167 crystals), and the shear modulus 4%, mostly too high (57)."}, "notes": ["The constants are the independent ones, in Voigt's notation, with x along a and y in the plane of a and b.", "The first three moduli are a polycrystal's, as Hill's means of Reuss's and Voigt's bounds, and they give the sound speeds and the Debye temperature. The hydrostatic bulk modulus is a single crystal's, in the limit of zero pressure. The minimum conductivity is Cahill's estimate of what vibrations alone would carry in the same solid fully disordered, at high temperature, and isn't the crystal's.", "An elastically stable crystal can still have unstable vibrations.", "The remaining notes are on the crystal's structure and ground state.", "r²SCAN makes azides too stable beside N₂. So an azide can seem stable though the real one would release energy by giving off N₂.", "The gap in r²SCAN is typically 20 to 30% too narrow, by our tests."], "caution": "Some of these results are doubtful; see the notes after them.", "structure": {"cell": {"a": 21.666, "b": 6.842, "c": 7.443}, "sites": [["Cs", "4a", 0.0154, 0.1769, 0], ["Cs", "4a", 0.1953, 0.181, 0.2552], ["Zn", "4a", 0.1309, 0.571, 0.7665], ["N", "4a", 0.0561, 0.2309, 0.413], ["N", "4a", 0.0572, 0.3384, 0.5331], ["N", "4a", 0.056, 0.4481, 0.6571], ["N", "4a", 0.0945, 0.8062, 0.2008], ["N", "4a", 0.1089, 0.6724, 0.1157], ["N", "4a", 0.1073, 0.8576, 0.7381], ["N", "4a", 0.1239, 0.5321, 0.0308], ["N", "4a", 0.1354, 0.0009, 0.775], ["N", "4a", 0.1599, 0.1468, 0.8109], ["N", "4a", 0.2059, 0.5347, 0.6188], ["N", "4a", 0.2286, 0.6801, 0.5581], ["N", "4a", 0.2482, 0.8165, -0.0028]], "relaxed_in": "r²SCAN", "starting_structure": "a measured one from the Crystallography Open Database"}, "values": {"bulk_modulus_GPa": 13.1, "shear_modulus_GPa": 5.6, "young_modulus_GPa": 14.6, "poisson_ratio": 0.31, "elastically_stable": true, "elastic_constants_GPa": {"C11": 22.4, "C12": 11.7, "C13": 8.2, "C22": 26.4, "C23": 14.6, "C33": 13.4, "C44": 8.2, "C55": 6.0, "C66": 8.5}, "density_g_per_cm3": 3.01, "hydrostatic_bulk_modulus_GPa": 11.6, "bulk_modulus_bounds_GPa": [11.6, 14.6], "shear_modulus_bounds_GPa": [4.7, 6.4], "universal_anisotropy_index": 2.0, "bulk_over_shear_modulus": 2.36, "young_moduli_along_x_y_z_GPa": [16.7, 10.1, 5.2], "linear_compressibilities_along_x_y_z_per_TPa": [24.7, -15.1, 75.9], "longitudinal_sound_speed_km_per_s": 2.61, "transverse_sound_speed_km_per_s": 1.36, "mean_sound_speed_km_per_s": 1.52, "debye_temperature_K": 172, "minimum_lattice_thermal_conductivity_W_per_m_K": 0.43}, "ground_state": {"method": "r²SCAN", "program": "dft", "energy_above_hull_meV_per_atom": 166, "magnetic_order": "none"}, "notes_on_the_results": {"notes": ["The crystal is so anisotropic that its polycrystal's shear modulus, and what follows from that, is only a rough guide."]}, "run_times": {"this_property": ["r²SCAN relaxation in a fixed cell for the elastic constants, 7 runs (60 atoms, 18 k-points): from 29 s (3 steps) to 3.6 min (7 steps) on 16 vCPUs, summing to 16 min."]}}